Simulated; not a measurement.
{"subject": "Diffusion of Cl in place of W, with one W vacancy, along the (211) twin boundary of WSi2 (C11b)", "series": ["Vacancies, alone or with a guest, diffusing along the (211) twin boundary of WSi2 (C11b), in which the moving element changes", "Diffusion of Cl in place of W, with one W vacancy, along grain boundaries of WSi2 (C11b), in which the boundary changes"], "method": "Plane-wave PAW r²SCAN, at a cutoff of 360 eV, with no spin–orbit coupling, zero-point energy, tunnelling or entropy. The periodic cell has 162 sites and one defect, 8.4 Å from its images. Its size is fixed, as are the atoms at its second boundary, 12.9 Å away. The perfect crystal's cell has 81 sites, and meshes that are about as dense. The perfect crystal's lowest form was also relaxed in r²SCAN in a cell of 432 sites. That changes its lowest energy by -0.13 eV in r²SCAN, -0.13 eV in PBEsol and -0.14 eV in RPBE, and the segregation energies count from there. The perfect crystal's barriers are still the smaller cell's. A learned potential proposed the defect's forms and the hops between them, some of several atoms at once, within about 4.5 Å of the boundary. An optimiser of ours then relaxed on r²SCAN's forces the forms that might be lowest, and the forms and saddles of the lowest routes, aiming at 0.03 eV/Å, on 4 k-points and with a Gaussian smearing of 0.25 eV. Those runs had no spin. It passed by those of the host's hops that the potential, corrected by the case's DFT results, put about 0.3 eV or more under their route's top. For some lesser hop it found only a path that stays under the route's top, and no saddle. Hops in which atoms pass from site to site in a ring round the cell, or that take an antisite about half its width from the rest of the defect, were left out. Each relaxed hop was traced from end to end, in steps that move no atom by more than about 1 Å, so a short one may have no points but its ends and its top. No frequencies were calculated. Each energy is a single point on 27 k-points, with a search for lower electronic states, extrapolated from a smearing of 0.15 eV. There the program solves a few k-points and interpolates to the rest, and the search's trials take a coarser mesh. The other methods are such single points on r²SCAN's deciding structures, on 27 k-points, scaled to their own volume of WSi2: PBEsol (390 eV, lengths × 0.9988) and RPBE (390 eV, lengths × 1.011). Lengths, charges and moments are r²SCAN's. A route is a chain of hops that carries Cl on without end, at least partly along the named direction, and its migration barrier is its highest point over that defect's lowest form. A guest and its vacancy or extra atom travel together, within about half the cell's width, so routes on which they part are left out. Of the host's atoms only W was sent from site to site, so forms and routes with antisites weren't sought, though any that turned up count. They could raise or lower the barrier. Each migration barrier counts from the lowest state in its own cell, so where the boundary binds the mover it can have a higher one than the crystal and still carry more.", "known_errors": "In random cases without a gap, a second search, twice as hard and on another potential, changed the easiest direction's value by 0.03 eV on average (2% of the mean value), and by over 0.1 eV in 4 of 32, and the other direction's by 0.02 eV on average (1% of the mean value), and by over 0.1 eV in 3 of 32. In tests, mostly of metals' grain boundaries, a new search in a cell of about twice the area changed the easiest direction's value by 0.15 eV on average (8% of the mean value), and by over 0.1 eV in 7 of 12, and the other direction's by 0.13 eV on average (6% of the mean value), and by over 0.1 eV in 3 of 11. One ordered boundary or interface at 0 K isn't a real one, which is more disordered and has many routes. In MoSi2 and WSi2 a defect's energy can converge slowly with the cell's size. So a weak binding's sign may differ at a lower coverage. ", "lab_check": "Too few measurements could be compared to pass or fail our migration barriers in conducting compounds. The mean error of r²SCAN was 1.56 eV for 3 loosely measured activation energies of guests in films of TiN (205% of their size, with all of ours too high). Such measurements disagree widely, and a film may have open gaps between its grains.", "clean_boundary": {"method": "r²SCAN", "crystal": "C11b", "disorientation_deg": 42.16, "energy_J_m2": 1.596, "excess_volume_A": 0.22, "work_of_separation_J_m2": 3.33, "roomiest_hole_radius_A": 2.23, "roomiest_hole_radius_in_the_bulk_A": 1.74, "repeat_in_coincidence_cells": 1, "found_by": "A search of 1,173 trials on interatomic potentials, ranked by the learned PET-MAD, varied the grains' slide, the boundary's number of atoms and its repeat, at the crystal's composition. r²SCAN relaxed the lowest candidates, and this is the lowest of those that ended soundly, or the simplest that ties with it."}, "doubts": ["Some of these results are doubtful; see the notes after them."], "in_the_perfect_crystal": [{"defect": "Cl in place of W, with one W vacancy", "searched": {"PET-MAD": {"starts": 20, "forms": 32, "paths": 198}, "r²SCAN": {"forms": 5, "paths": 2, "further_tops_looked_at": 4}}, "forms": [{"form": "A", "Cl": {"neighbours_A": {"Si": [2.31, 2.31, 2.31, 2.31]}, "next_atom_beyond_those_A": 3.09, "Voronoi_volume_A3": 16.9, "from_the_nearest_W_site_A": 1.59, "Bader_charge_e": -1.06}, "emptiest_W_site_before_it_was_emptied": {"neighbours_A": {"Si": [2.61, 2.61, 2.61, 2.61, 2.61, 2.61, 2.61, 2.61, 2.61, 2.61], "W": [3.21, 3.21, 3.21, 3.21]}, "next_atom_beyond_those_A": 4.14, "Voronoi_volume_A3": 13.4}, "nearest_atom_to_that_site_now_A": 1.63, "Cl_to_that_A": 1.63, "over_the_lowest_form_eV": {"r²SCAN": 0.0}}, {"form": "B", "Cl": {"neighbours_A": {"Si": [2.07, 2.44, 2.45, 2.55, 2.62]}, "next_atom_beyond_those_A": 3.03, "Voronoi_volume_A3": 14.7, "from_the_nearest_W_site_A": 0.89, "Bader_charge_e": -1.02}, "emptiest_W_site_before_it_was_emptied": {"neighbours_A": {"Si": [2.61, 2.61, 2.61, 2.61, 2.61, 2.61, 2.61, 2.61, 2.61, 2.61], "W": [3.21, 3.21, 3.21, 3.21]}, "next_atom_beyond_those_A": 4.14, "Voronoi_volume_A3": 13.4}, "nearest_atom_to_that_site_now_A": 2.2, "Cl_to_that_A": 4.47, "over_the_lowest_form_eV": {"r²SCAN": 0.42}}], "main_hops": [{"hop": 1, "between_forms": ["A", "B"], "atoms_that_move_A": [["W", 3.29], ["Cl", 1.75]], "Cl_at_the_top": {"neighbours_A": {"Si": [2.26, 2.27, 2.42, 2.61], "W": [2.39]}, "next_atom_beyond_those_A": 3.08, "Voronoi_volume_A3": 15.9, "Bader_charge_e": -0.97}, "top_over_its_two_ends_eV": {"r²SCAN": [6.54, 6.12]}, "top_over_the_lowest_form_eV": {"r²SCAN": 6.54}}], "lowest_route_in_any_direction": {"hops_in_a_repeat": 3, "repeat_A": 3.21, "highest_hop": 1, "migration_barrier_eV": {"r²SCAN": 6.54, "PBEsol": 6.35, "RPBE": 6.01}}}], "at_the_boundary": [{"defect": "Cl in place of W, with one W vacancy", "searched": {"PET-MAD": {"starts": 86, "forms": 217, "paths": 886}, "r²SCAN": {"forms": 62, "paths": 12, "further_tops_looked_at": 49}}, "forms": [{"form": "A", "Cl": {"height_A": 1.5, "neighbours_A": {"Si": [2.26, 2.45], "W": [2.5]}, "next_atom_beyond_those_A": 2.89, "Voronoi_volume_A3": 17.5, "from_the_nearest_W_site_A": 1.17, "Bader_charge_e": -0.82}, "emptiest_W_site_before_it_was_emptied": {"height_A": 1.57, "neighbours_A": {"Si": [2.48, 2.57, 2.58, 2.58, 2.6, 2.61, 2.62, 2.63, 2.63]}, "next_atom_beyond_those_A": 3.14, "Voronoi_volume_A3": 14.1}, "nearest_atom_to_that_site_now_A": 1.75, "Cl_to_that_A": 4.45, "host_atoms_well_off_their_sites": 1, "over_the_lowest_form_eV": {"r²SCAN": 0.0}}, {"form": "B", "Cl": {"height_A": 1.47, "neighbours_A": {"Si": [2.36, 2.45], "W": [2.45]}, "next_atom_beyond_those_A": 2.76, "Voronoi_volume_A3": 17.4, "from_the_nearest_W_site_A": 1.17, "Bader_charge_e": -0.79}, "emptiest_W_site_before_it_was_emptied": {"height_A": 1.57, "neighbours_A": {"Si": [2.48, 2.57, 2.58, 2.58, 2.6, 2.61, 2.62, 2.63, 2.63]}, "next_atom_beyond_those_A": 3.14, "Voronoi_volume_A3": 14.1}, "nearest_atom_to_that_site_now_A": 2.09, "Cl_to_that_A": 4.72, "over_the_lowest_form_eV": {"r²SCAN": 0.71}}, {"form": "C", "Cl": {"height_A": 1.59, "neighbours_A": {"Si": [2.23], "W": [2.52]}, "next_atom_beyond_those_A": 2.79, "Voronoi_volume_A3": 18.3, "from_the_nearest_W_site_A": 1.06, "Bader_charge_e": -0.78}, "emptiest_W_site_before_it_was_emptied": {"height_A": 1.57, "neighbours_A": {"Si": [2.48, 2.57, 2.58, 2.58, 2.6, 2.61, 2.62, 2.63, 2.63]}, "next_atom_beyond_those_A": 3.14, "Voronoi_volume_A3": 14.1}, "nearest_atom_to_that_site_now_A": 0.8, "Cl_to_that_A": 4.83, "host_atoms_well_off_their_sites": 4, "over_the_lowest_form_eV": {"r²SCAN": 3.1}}, {"form": "D", "Cl": {"height_A": 0.66, "neighbours_A": {"Si": [2.14, 2.35], "W": [2.44]}, "next_atom_beyond_those_A": 2.81, "Voronoi_volume_A3": 16.2, "from_the_nearest_W_site_A": 1.2, "Bader_charge_e": -0.95}, "emptiest_W_site_before_it_was_emptied": {"height_A": 1.57, "neighbours_A": {"Si": [2.48, 2.57, 2.58, 2.58, 2.6, 2.61, 2.62, 2.63, 2.63]}, "next_atom_beyond_those_A": 3.14, "Voronoi_volume_A3": 14.1}, "nearest_atom_to_that_site_now_A": 1.56, "Cl_to_that_A": 5.09, "host_atoms_well_off_their_sites": 3, "over_the_lowest_form_eV": {"r²SCAN": 3.85}}, {"form": "E", "Cl": {"height_A": 1.6, "neighbours_A": {"Si": [2.23, 2.77, 2.85, 2.92], "W": [2.54]}, "next_atom_beyond_those_A": 3.0, "Voronoi_volume_A3": 18.3, "from_the_nearest_W_site_A": 1.09}, "emptiest_W_site_before_it_was_emptied": {"height_A": 0.0, "neighbours_A": {"Si": [2.47, 2.5, 2.65, 2.65, 2.67, 2.67, 2.7, 2.74, 2.74, 2.75]}, "next_atom_beyond_those_A": 3.27, "Voronoi_volume_A3": 14.5}, "nearest_atom_to_that_site_now_A": 1.1, "Cl_to_that_A": 3.91, "host_atoms_well_off_their_sites": 7, "over_the_lowest_form_eV": {"r²SCAN": 4.05}}], "main_hops": [{"hop": 1, "between_forms": ["D", "B"], "atoms_that_move_A": [["Si", 1.93], ["W", 1.84], ["Cl", 1.05], ["Si", 0.99], ["Si", 0.93]], "Cl_at_the_top": {"height_A": 0.69, "neighbours_A": {"Si": [2.22, 2.34], "W": [2.46]}, "next_atom_beyond_those_A": 2.84, "Voronoi_volume_A3": 16.5, "Bader_charge_e": -0.91}, "top_over_its_two_ends_eV": {"r²SCAN": [0.52, 3.66]}, "top_over_the_lowest_form_eV": {"r²SCAN": 4.37}}, {"hop": 2, "between_forms": ["one that isn't listed", "one that isn't listed"], "atoms_that_move_A": [["W", 3.5], ["Si", 0.85]], "W_at_the_top": {"height_A": 0.83, "neighbours_A": {"Si": [2.36, 2.41, 2.43, 2.51, 2.55, 2.56, 2.7, 2.87]}, "next_atom_beyond_those_A": 3.39, "Voronoi_volume_A3": 14.8, "Bader_charge_e": 0.03}, "top_over_the_lowest_form_eV": {"r²SCAN": 5.2}}, {"hop": 3, "between_forms": ["E", "C"], "atoms_that_move_A": [["W", 2.06], ["Si", 1.39]], "W_at_the_top": {"height_A": 0.51, "neighbours_A": {"Si": [2.36, 2.37, 2.42, 2.51, 2.68, 2.8], "W": [2.88, 2.89]}, "next_atom_beyond_those_A": 3.17, "Voronoi_volume_A3": 15.4}, "top_over_its_two_ends_eV": {"r²SCAN": [1.2, 2.16]}, "top_over_the_lowest_form_eV": {"r²SCAN": 5.25}}], "lowest_route_along_[1-20]": {"highest_hop": 3, "migration_barrier_eV": {"r²SCAN": 5.25, "PBEsol": 5.19, "RPBE": 4.7}}, "lowest_route_along_[21-5]": {"highest_hop": 3, "migration_barrier_eV": {"r²SCAN": 5.25, "PBEsol": 5.19, "RPBE": 4.7}}}], "result": {"in the perfect crystal": {"migration_barrier_eV": {"r²SCAN": 6.54, "PBEsol": 6.35, "RPBE": 6.01}}, "along [1-20]": {"migration_barrier_eV": {"r²SCAN": 5.25, "PBEsol": 5.19, "RPBE": 4.7}}, "along [21-5]": {"migration_barrier_eV": {"r²SCAN": 5.25, "PBEsol": 5.19, "RPBE": 4.7}}, "segregation_energy_eV_negative_if_bound": {"r²SCAN": -3.1, "PBEsol": -2.66, "RPBE": -2.55}, "easiest_top_over_the_lowest_state_in_the_perfect_crystal_eV": {"r²SCAN": 2.15, "PBEsol": 2.53, "RPBE": 2.16}, "easiest_direction_less_the_perfect_crystal_eV": {"r²SCAN": -1.28, "PBEsol": -1.16, "RPBE": -1.31}, "agreement": "The methods agree on the sign. In r²SCAN, PBEsol and RPBE the migration barrier is lower along the boundary. They span 0.15 eV, or 11% of the largest.", "with_the_segregation_energy_counted": {"about": "That difference plus the segregation energy is the change in the activation energy of the flux that this defect carries, while it's dilute and in equilibrium with the perfect crystal. A strongly bound one soon fills its sites, and then gains less. Another defect may carry more.", "easiest_direction_less_the_perfect_crystal_eV": {"r²SCAN": -4.39, "PBEsol": -3.82, "RPBE": -3.85}, "agreement": "The methods agree on the sign. In r²SCAN, PBEsol and RPBE that flux has a lower activation energy along the boundary. They span 0.57 eV, or 13% of the largest."}, "log10_rates": {"about": "The common logarithm of (kT/h) exp(−E/kT), per second, with that migration barrier as E. The prefactor is assumed, and entropies and correlation are left out, so it may be off by a few powers of ten. It's for a defect that is already there.", "at_100_C": {"easiest direction": {"r²SCAN": -58.0, "PBEsol": -57.2, "RPBE": -50.6, "spread": 7.4}, "perfect crystal": {"r²SCAN": -75.4, "PBEsol": -72.9, "RPBE": -68.3, "spread": 7.1}}, "at_400_C": {"easiest direction": {"r²SCAN": -26.2, "PBEsol": -25.7, "RPBE": -22.0, "spread": 4.2}, "perfect crystal": {"r²SCAN": -35.8, "PBEsol": -34.4, "RPBE": -31.8, "spread": 4.0}}}}, "structures": {"of": "Cl in place of W, with one W vacancy, at the boundary, relaxed in r²SCAN", "cell_A": [[9.3358, 3.9674, 0.0], [-2.8725, 7.9348, 0.0], [0.0, 0.0, 25.8618]], "boundary_at_z_A": 12.93, "symbols": "Si Si Si Si Si Si Si Si Si Si Si Si Si Si Si Si Si Si W W W W W W W W W Si Si Si Si Si Si Si Si Si Si Si Si Si Si Si Si Si Si Si Si Si Si Si Si Si Si Si Si Si Si Si Si Si Si Si Si Si Si Si Si Si Si Si Si Si Si Si Si Si Si Si Si Si Si Si Si Si Si Si Si Si Si Si Si Si Si Si Si Si Si Si Si Si Si Si Si Si Si Si Si Si Si Si Si Si Si Si Si Si Si W W W W W W W W W W W W W W W W W W W W W W W W W W W W W W W W W W W W W W W W W W W Cl", "lowest_form_A": [[1.05, 0.14, 0.0], [3.85, -2.56, 0.0], [2.86, 1.69, 1.21], [5.04, 0.48, 1.99], [5.04, 0.48, 23.87], [2.86, 1.69, 24.65], [3.21, 4.11, 0.0], [6.0, 1.41, 0.0], [5.01, 5.66, 1.21], [7.2, 4.45, 1.99], [7.2, 4.45, 23.87], [5.01, 5.66, 24.65], [5.36, 8.08, 0.0], [8.16, 5.38, 0.0], [7.16, 9.62, 1.21], [9.35, 8.41, 1.99], [9.35, 8.41, 23.87], [7.16, 9.62, 24.65], [5.83, -1.08, 0.0], [2.89, -0.89, 1.57], [2.89, -0.89, 24.29], [7.98, 2.88, 0.0], [5.04, 3.08, 1.57], [5.04, 3.08, 24.29], [10.14, 6.85, 0.0], [7.2, 7.05, 1.57], [7.2, 7.05, 24.29], [5.06, -2.06, 2.44], [2.13, 0.74, 3.43], [4.32, 2.18, 3.86], [4.3, -2.95, 4.84], [1.44, 2.45, 5.26], [3.59, 1.28, 6.22], [3.59, -1.27, 6.7], [5.75, -2.45, 7.61], [2.85, 2.96, 8.12], [2.86, -2.2, 9.04], [5.0, -0.83, 9.4], [2.13, 2.09, 10.54], [2.11, -0.34, 10.9], [3.71, -2.67, 12.02], [6.34, -0.28, 13.55], [3.53, 2.34, 12.73], [4.34, -1.62, 14.03], [2.13, -0.51, 14.87], [2.14, 2.01, 15.43], [5.02, -0.79, 16.39], [2.85, -2.19, 16.78], [2.87, 2.94, 17.77], [5.75, -2.46, 18.23], [3.59, -1.28, 19.17], [3.58, 1.26, 19.63], [1.44, 2.43, 20.6], [4.3, -2.96, 21.03], [4.31, 2.17, 22.0], [2.13, 0.74, 22.44], [5.06, -2.07, 23.42], [7.22, 1.91, 2.44], [4.28, 4.71, 3.42], [6.47, 6.15, 3.86], [6.46, 1.02, 4.83], [3.6, 6.42, 5.25], [5.74, 5.25, 6.23], [5.74, 2.71, 6.69], [7.88, 1.54, 7.65], [5.02, 6.93, 8.12], [5.02, 1.8, 9.01], [7.21, 3.24, 9.46], [4.31, 6.02, 10.52], [4.3, 3.54, 10.95], [6.89, 2.48, 11.75], [8.42, 3.8, 13.17], [5.52, 6.51, 12.87], [6.38, 2.25, 14.08], [4.29, 3.45, 14.9], [4.29, 5.99, 15.41], [7.19, 3.2, 16.34], [5.02, 1.78, 16.82], [5.03, 6.91, 17.77], [7.9, 1.51, 18.22], [5.75, 2.69, 19.17], [5.74, 5.22, 19.63], [3.6, 6.4, 20.6], [6.46, 1.01, 21.03], [6.47, 6.14, 22.0], [4.28, 4.7, 22.44], [7.22, 1.9, 23.42], [9.37, 5.88, 2.44], [6.44, 8.68, 3.42], [8.62, 10.12, 3.86], [8.62, 4.99, 4.84], [5.75, 10.39, 5.27], [7.9, 9.21, 6.23], [7.91, 6.68, 6.7], [10.03, 5.53, 7.68], [7.16, 10.9, 8.09], [7.17, 5.78, 9.06], [9.32, 7.26, 9.65], [6.51, 9.99, 10.49], [6.64, 7.52, 11.0], [8.63, 6.18, 11.74], [10.78, 7.57, 13.57], [7.8, 10.33, 12.68], [8.61, 6.26, 14.11], [6.48, 7.43, 14.92], [6.44, 9.98, 15.33], [9.34, 7.16, 16.38], [7.17, 5.74, 16.79], [7.18, 10.87, 17.75], [10.04, 5.47, 18.21], [7.9, 6.66, 19.17], [7.89, 9.2, 19.63], [5.75, 10.37, 20.6], [8.61, 4.97, 21.02], [8.62, 10.1, 22.0], [6.44, 8.67, 22.44], [9.37, 5.87, 23.42], [2.14, 3.32, 2.96], [4.31, -0.39, 4.34], [1.45, -0.11, 5.78], [5.74, 0.14, 7.15], [2.87, 0.38, 8.62], [6.48, 4.86, 11.34], [1.36, 1.08, 12.95], [4.29, 0.88, 14.6], [5.01, -3.34, 15.86], [2.86, 0.37, 17.3], [5.75, 0.12, 18.7], [1.43, -0.14, 20.1], [4.31, -0.41, 21.52], [2.14, 3.31, 22.9], [4.3, 7.28, 2.96], [6.46, 3.58, 4.34], [3.6, 3.85, 5.76], [7.88, 4.11, 7.14], [5.01, 4.36, 8.6], [7.18, 0.68, 9.99], [3.56, 5.01, 13.02], [6.44, 4.85, 14.51], [7.18, 0.62, 15.87], [5.02, 4.34, 17.29], [7.89, 4.08, 18.69], [3.59, 3.82, 20.1], [6.46, 3.56, 21.52], [4.3, 7.28, 22.9], [6.46, 11.25, 2.96], [8.62, 7.54, 4.34], [5.76, 7.82, 5.78], [10.05, 8.07, 7.14], [7.17, 8.35, 8.6], [9.33, 4.64, 9.92], [11.5, 8.61, 9.92], [5.7, 9.01, 12.97], [8.64, 8.82, 14.48], [9.33, 4.6, 15.86], [7.18, 8.32, 17.27], [10.05, 8.05, 18.69], [5.75, 7.8, 20.09], [8.62, 7.53, 21.52], [6.45, 11.24, 22.9], [8.07, -7.79, 11.43]], "top_of_the_easiest_route_A": [[1.05, 0.14, 0.0], [3.85, -2.56, 0.0], [2.86, 1.69, 1.21], [5.04, 0.48, 1.99], [5.04, 0.48, 23.87], [2.86, 1.69, 24.65], [3.21, 4.11, 0.0], [6.0, 1.41, 0.0], [5.01, 5.66, 1.21], [7.2, 4.45, 1.99], [7.2, 4.45, 23.87], [5.01, 5.66, 24.65], [5.36, 8.08, 0.0], [8.16, 5.38, 0.0], [7.16, 9.62, 1.21], [9.35, 8.41, 1.99], [9.35, 8.41, 23.87], [7.16, 9.62, 24.65], [5.83, -1.08, 0.0], [2.89, -0.89, 1.57], [2.89, -0.89, 24.29], [7.98, 2.88, 0.0], [5.04, 3.08, 1.57], [5.04, 3.08, 24.29], [10.14, 6.85, 0.0], [7.2, 7.05, 1.57], [7.2, 7.05, 24.29], [5.05, -2.06, 2.43], [2.1, 0.75, 3.41], [4.28, 2.18, 3.84], [4.26, -2.94, 4.8], [1.39, 2.46, 5.24], [3.53, 1.3, 6.2], [3.52, -1.26, 6.64], [5.67, -2.44, 7.58], [2.74, 2.96, 8.08], [2.76, -2.12, 8.98], [4.88, -0.86, 9.36], [2.42, 1.86, 10.55], [1.89, -0.52, 11.05], [4.1, -2.62, 12.2], [6.51, -0.36, 13.61], [3.74, 2.33, 12.78], [4.46, -1.61, 14.22], [2.25, -0.56, 14.85], [2.28, 1.97, 15.5], [5.14, -0.8, 16.45], [2.95, -2.21, 16.82], [2.96, 2.92, 17.82], [5.84, -2.47, 18.28], [3.66, -1.3, 19.2], [3.65, 1.24, 19.66], [1.5, 2.42, 20.63], [4.35, -2.97, 21.06], [4.35, 2.16, 22.02], [2.16, 0.73, 22.45], [5.08, -2.07, 23.44], [7.2, 1.91, 2.43], [4.26, 4.72, 3.41], [6.43, 6.15, 3.84], [6.41, 1.03, 4.81], [3.55, 6.43, 5.23], [5.68, 5.26, 6.19], [5.69, 2.74, 6.68], [7.77, 1.6, 7.62], [4.93, 6.94, 8.06], [4.95, 1.86, 8.92], [6.9, 3.33, 10.0], [4.17, 5.99, 10.53], [4.23, 3.54, 10.84], [7.52, 1.23, 12.25], [8.76, 3.76, 13.57], [6.08, 4.5, 12.09], [6.5, 2.27, 14.06], [4.42, 3.43, 14.98], [4.41, 5.96, 15.39], [7.28, 3.16, 16.38], [5.12, 1.76, 16.86], [5.12, 6.88, 17.77], [7.99, 1.5, 18.25], [5.82, 2.67, 19.2], [5.81, 5.21, 19.66], [3.65, 6.39, 20.62], [6.51, 1.0, 21.05], [6.5, 6.13, 22.02], [4.31, 4.7, 22.45], [7.24, 1.9, 23.44], [9.36, 5.88, 2.44], [6.41, 8.69, 3.41], [8.59, 10.12, 3.84], [8.56, 5.0, 4.83], [5.7, 10.4, 5.23], [7.82, 9.23, 6.18], [7.81, 6.68, 6.65], [9.96, 5.5, 7.63], [7.04, 10.93, 8.07], [7.05, 5.69, 9.05], [9.1, 7.19, 9.28], [6.32, 10.05, 10.34], [6.23, 7.49, 10.72], [9.81, 6.77, 11.47], [11.03, 7.51, 13.71], [6.79, 8.96, 12.94], [8.96, 6.18, 14.26], [6.49, 7.34, 14.87], [6.53, 9.93, 15.34], [9.44, 7.15, 16.44], [7.27, 5.72, 16.84], [7.27, 10.83, 17.79], [10.14, 5.46, 18.28], [7.97, 6.64, 19.19], [7.96, 9.17, 19.65], [5.8, 10.36, 20.62], [8.66, 4.97, 21.05], [8.66, 10.1, 22.02], [6.47, 8.67, 22.45], [9.39, 5.87, 23.44], [2.12, 3.32, 2.94], [4.27, -0.39, 4.31], [1.39, -0.11, 5.74], [5.64, 0.15, 7.12], [2.76, 0.41, 8.54], [4.95, -3.35, 9.92], [1.54, 1.13, 13.03], [4.42, 0.86, 14.64], [5.13, -3.35, 15.94], [2.95, 0.34, 17.33], [5.83, 0.11, 18.73], [1.49, -0.16, 20.12], [4.35, -0.41, 21.54], [2.17, 3.31, 22.92], [4.28, 7.29, 2.93], [6.41, 3.58, 4.31], [3.54, 3.86, 5.74], [7.82, 4.14, 7.08], [4.92, 4.39, 8.54], [7.05, 0.68, 9.88], [7.5, 6.43, 12.42], [3.62, 4.98, 13.01], [6.54, 4.77, 14.56], [7.29, 0.59, 15.93], [5.11, 4.32, 17.34], [7.98, 4.07, 18.73], [3.65, 3.81, 20.13], [6.5, 3.55, 21.54], [4.32, 7.28, 22.92], [6.43, 11.26, 2.94], [8.58, 7.55, 4.32], [5.67, 7.83, 5.72], [9.97, 8.09, 7.11], [7.05, 8.36, 8.49], [9.2, 4.67, 9.94], [8.48, 8.84, 11.15], [8.81, 8.73, 14.46], [9.46, 4.55, 15.98], [7.28, 8.28, 17.27], [10.13, 8.04, 18.74], [5.81, 7.78, 20.11], [8.66, 7.52, 21.54], [6.48, 11.24, 22.92], [5.03, 0.12, 11.32]]}, "notes_on_the_results": {"doubts": ["For Cl in place of W, with one W vacancy, at the boundary: its route along [1-20] passes a form with an atom on another element's site, and such routes weren't sought systematically.", "For Cl in place of W, with one W vacancy, at the boundary: its route along [21-5] passes a form with an atom on another element's site, and such routes weren't sought systematically.", "In the perfect crystal a lone W vacancy's lowest route passes through antisites in r²SCAN. Those weren't sought systematically beside the guest, so the guest's barrier may be too high, and its values don't compare with that vacancy's."]}, "run_times": ["search for forms and paths on the learned potential PET-MAD, 2 runs (80 to 161 atoms): 53 to 6,409 s each on 16 vCPUs (AMD EPYC, Intel Xeon).", "force constants on the learned potential PET-MAD, from which DFT's optimiser starts, 15 runs (161 atoms): 45 to 487 s each on 8 vCPUs (AMD EPYC, AMD EPYC 9755, Intel Xeon).", "r²SCAN relaxations of forms, paths and saddles in the DFT code, 19 runs (161 atoms): 17 to 241 s each on one H100.", "search for forms and paths on the learned potential PET-MAD, 25 runs (80 to 161 atoms): 3 to 4,589 s each on 8 vCPUs (AMD EPYC, Intel Xeon).", "r²SCAN single point, with a search for lower electronic states, in the DFT code, 11 runs (161 to 432 atoms): 28 to 90 s each on one H100.", "PBEsol stresses of the perfect crystal, for its lattice, in the DFT code (3 atoms): 22 s on 16 vCPUs (AMD EPYC).", "PBEsol single point, with a search for lower electronic states, in the DFT code, 5 runs (161 to 432 atoms): 22 to 32 s each on one H100.", "RPBE stresses of the perfect crystal, for its lattice, in the DFT code (3 atoms): 25 s on 16 vCPUs (AMD EPYC).", "RPBE single point, with a search for lower electronic states, in the DFT code, 5 runs (161 to 432 atoms): 21 to 35 s each on one H100.", "PBEsol single point, with a search for lower electronic states, in the DFT code (162 atoms): 316 s on 16 vCPUs (AMD EPYC).", "RPBE single point, with a search for lower electronic states, in the DFT code (162 atoms): 267 s on 16 vCPUs (AMD EPYC).", "r²SCAN relaxations of forms, paths and saddles in the DFT code, 5 runs (80 atoms): 109 to 2,531 s each on 8 vCPUs (AMD EPYC 9755).", "r²SCAN relaxations of forms, paths and saddles in the DFT code (80 atoms): 1,050 s on 32 vCPUs (Intel Xeon 6975P-C).", "r²SCAN single point, with a search for lower electronic states, in the DFT code, 5 runs (80 to 81 atoms): 243 to 354 s each on 8 vCPUs (AMD EPYC, AMD EPYC 9755).", "PBEsol single point, with a search for lower electronic states, in the DFT code, 4 runs (80 to 81 atoms): 135 to 202 s each on 8 vCPUs (AMD EPYC, AMD EPYC 9755).", "RPBE single point, with a search for lower electronic states, in the DFT code, 4 runs (80 to 81 atoms): 141 to 186 s each on 8 vCPUs (AMD EPYC, AMD EPYC 9755).", "r²SCAN relaxation (80 atoms): 81 s on 8 vCPUs (AMD EPYC 9755).", "r²SCAN relaxation (431 atoms): 17 s on one H100."]}